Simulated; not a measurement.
{"formula": "C16H14CdO7", "space_group": "P-1", "property": "Bader charges", "method": {"name": "r²SCAN+rVV10, with Bader's analysis of the density", "program": "our DFT code", "known_error": "In our tests on over 100 crystals, our DFT code's and VASP's mean charges of an element differed by 0.01 e in the median, and by about 0.3 e at most, in perchlorates, where our DFT code's match a calculation with all the electrons."}, "notes": ["Sites are numbered by element in the order of the structure's list, and are given only where an element's atoms differ by 0.05 e or more.", "A Bader charge is not an oxidation state: in a salt it's usually smaller, and in an alloy it also counts how the atoms share the space.", "Our own script averages the atoms' charges, and gives any maximum of the density on a bond between two like atoms of a non-metal or metalloid to those atoms.", "The remaining notes are on the crystal's structure and ground state.", "The gap in r²SCAN+rVV10 is typically 20 to 30% too narrow, by our tests."], "caution": "The crystal's structure or ground state is in some doubt; see the notes after the results.", "values": {"mean_charges_e": {"Cd": 1.44, "H": 0.16, "C": 0.31, "O": -1.24}, "charges_of_unlike_sites_e": {"H1": 0.11, "H2": 0.07, "H3": 0.1, "H4": 0.06, "H5": 0.06, "H6": 0.05, "H7": 0.64, "H8": 0.06, "H9": 0.06, "H10": 0.09, "H11": 0.09, "H12": 0.65, "H13": 0.07, "H14": 0.08, "C1": 0.46, "C2": -0.06, "C3": -0.01, "C4": -0.02, "C5": 1.76, "C6": -0.04, "C7": -0.03, "C8": -0.04, "C9": 0.5, "C10": 0.46, "C11": 1.76, "C12": -0.03, "C13": 0.43, "C14": -0.05, "C15": -0.01, "C16": -0.04, "O1": -1.26, "O2": -1.27, "O3": -1.16, "O4": -1.25, "O5": -1.29, "O6": -1.17, "O7": -1.25}, "mean_basin_volumes_Å3": {"Cd": 14.3, "H": 5.2, "C": 9.4, "O": 14.6}}, "structure": {"cell": {"a": 5.899, "b": 7.785, "c": 15.044, "alpha": 80.28, "beta": 91.68, "gamma": 85.95}, "sites": [["Cd", "2i", 0.2184, 0.0839, 0.0415], ["H", "2i", -0.0205, 0.568, 0.8399], ["H", "2i", -0.0079, 0.6099, 0.6566], ["H", "2i", 0.0176, 0.938, 0.2396], ["H", "2i", 0.1517, 0.5347, 0.2433], ["H", "2i", 0.1698, 0.1207, 0.6176], ["H", "2i", 0.1523, 0.6625, 0.5106], ["H", "2i", 0.2848, 0.4476, 0.032], ["H", "2i", 0.3193, 0.1675, 0.5015], ["H", "2i", 0.2844, 0.7104, 0.3941], ["H", "2i", 0.3189, 0.8438, 0.7427], ["H", "2i", 0.4551, 0.6609, 0.8166], ["H", "2i", 0.408, 0.3633, -0.0431], ["H", "2i", 0.4561, 0.7716, 0.2469], ["H", "2i", 0.4952, 0.2333, 0.3593], ["C", "2i", -0.0367, 0.4431, 0.8168], ["C", "2i", 0.0245, 0.0422, 0.6209], ["C", "2i", 0.0558, 0.0187, 0.4562], ["C", "2i", 0.0794, 0.9912, 0.2971], ["C", "2i", 0.1527, 0.6807, 0.114], ["C", "2i", 0.1488, 0.5363, 0.6465], ["C", "2i", 0.2471, 0.1159, 0.4454], ["C", "2i", 0.2435, 0.5672, 0.5624], ["C", "2i", 0.2574, 0.4129, 0.7153], ["C", "2i", 0.2677, 0.0908, 0.2883], ["C", "2i", 0.2963, 0.863, 0.8807], ["C", "2i", 0.3513, 0.1537, 0.3632], ["C", "2i", 0.4269, 0.8038, 0.8039], ["C", "2i", 0.4435, 0.6396, 0.3844], ["C", "2i", 0.4495, 0.482, 0.5445], ["C", "2i", 0.4627, 0.3252, 0.6991], ["O", "2i", 0.1028, 0.8102, 0.8906], ["O", "2i", 0.0693, 0.8374, 0.0951], ["O", "2i", 0.1782, 0.3676, 0.7988], ["O", "2i", 0.2692, 0.3618, -0.0086], ["O", "2i", 0.3306, 0.6176, 0.0849], ["O", "2i", 0.3611, 0.1177, 0.2049], ["O", "2i", 0.3907, 0.9623, 0.9268]], "relaxed_in": "r²SCAN+rVV10", "starting_structure": "a measured one from the Crystallography Open Database"}, "ground_state": {"method": "r²SCAN+rVV10", "program": "our DFT code", "energy_above_hull_meV_per_atom": 185, "magnetic_order": "none"}, "notes_on_the_results": {"notes": ["The remaining notes are on the crystal's structure and ground state.", "The crystal's relaxation moved far from the starting structure.", "Its volume ends 7% smaller than in the measured structure from which it began."]}, "run_times": {"this_property": ["Our DFT code, r²SCAN+rVV10 single point with Bader charges (76 atoms, 60 k-points): 63 s on 16 vCPUs (AMD EPYC)."]}}